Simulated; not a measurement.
{"formula": "RbLiErCl5", "space_group": "C2/c", "property": "band gap", "method": {"name": "HSE06, without phonons or spin–orbit coupling", "program": "our DFT code"}, "notes": ["Real 4f levels can lie within the gap, and absorb light below it.", "The remaining notes are on the crystal's structure and ground state.", "Er is calculated as trivalent, with its 4f electrons held in the core, so their moment and levels are left out. Its PAW file is pslibrary's, regenerated with an added f projector that was set by agreement with VASP."], "values": {"band_gap_eV": 6.44, "gap_type": "direct", "valence_top_at": "Γ", "conduction_bottom_at": "Γ", "least_direct_gap_eV": 6.44}, "structure": {"cell": {"a": 8.575, "b": 11.824, "c": 9.684, "beta": 110.92}, "sites": [["Rb", "4e", 0, 0.3508, 0.25], ["Li", "4e", 0, 0.6877, 0.25], ["Er", "4a", 0, 0, 0], ["Cl", "4e", 0, 0.0794, 0.25], ["Cl", "8f", 0.1073, 0.1992, 0.6055], ["Cl", "8f", 0.194, 0.4299, 0.9369]], "relaxed_in": "r²SCAN+rVV10", "starting_structure": "a calculated one from the Alexandria database"}, "ground_state": {"method": "r²SCAN+rVV10", "program": "our DFT code", "energy_above_hull_meV_per_atom": 38, "band_gap_eV": 5.53, "magnetic_order_without_4f_moments": "none"}, "notes_on_the_results": {"on_the_method": {"known_error": "In our tests on 19 halides to which it gave over 6 eV, HSE06 was 2 eV narrower than the measured gap on average."}}, "run_times": {"this_property": ["Our DFT code, HSE06 single point with band energies (16 atoms, 12 k-points, bands at 5 k-points): 2.3 min on 16 vCPUs (Intel Xeon)."]}}